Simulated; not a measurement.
{"formula": "Sr2NiZn2As3", "space_group": "P6_3/mmc", "property": "relaxed structure and formation energy", "method": {"name": "r²SCAN", "program": "dft", "known_error": "On magnetic metals in our tests, it missed measured formation enthalpies by 0.08 eV per atom and volumes by 2% on average. Its competing phases and elements may have used any of our builds. Put on one zero, their energies agreed within 0.13 meV per atom in nine of ten, but about one magnetic run in fifty ended in another state."}, "notes": ["A learned potential took the relaxation's first steps, and DFT finished it. No distortion of lower symmetry was looked for, except any that an order of spins or orbitals brings, so the crystal may be unstable against one.", "The hull is built from a list of measured and predicted phases of these elements, in the same method. Most of those were relaxed by a learned potential and then loosely by DFT, which in a few left the potential's cell as it was.", "In our tests the cohesive energies of 22 transition metals missed by 0.4 eV per atom on average, and a compound carries its elements' errors in proportion.", "The states at the Fermi level are averaged over about 0.1 eV.", "A label such as As1 counts that element's sites, in the structure's order.", "Our list of phases has no other structure of this formula, so none was compared."], "caution": "Some of these results are doubtful; see the notes after them.", "values": {"formation_energy_eV_per_atom": -0.829, "energy_above_hull_meV_per_atom": 42, "cohesive_energy_eV_per_atom": 3.3, "band_gap_eV": 0.0, "states_at_fermi_level_per_eV_per_atom": 0.31, "unenhanced_sommerfeld_coefficient_mJ_per_K2_per_mol_of_atoms": 0.74, "density_g_per_cm3": 5.57, "volume_Å3_per_atom": 21.98, "magnetic_order": "ferromagnetic", "kind_of_order_is_decided_in_this_method": false, "net_moment_μB_per_formula_unit": 0.27, "dimensions_of_bonding": 3, "is_polar": false, "nearest_neighbours_Å": {"Ni–As": 2.4, "Zn–As": 2.51, "Sr–As": 3.13}, "neighbours": {"Sr": "6 As (3 at 3.13 and 3 at 3.26 Å) and 3 Ni at 3.26 Å [SrAs₆ octahedron, angles 79 to 99°]", "Ni": "3 As at 2.40 Å [NiAs₃ trigonal plane]", "Zn": "4 As (3 at 2.51 and 1 at 2.60 Å) and 3 Zn at 3.04 Å [ZnAs₄ tetrahedron]", "As1": "3 Ni at 2.40 Å and 6 Sr at 3.26 Å", "As2": "4 Zn (3 at 2.51 and 1 at 2.60 Å) and 3 Sr at 3.13 Å"}, "shortest_distances_of_other_pairs_Å": {"Sr–Zn": 3.64}, "lowest_mixture_of_other_formulas": [{"formula": "SrZn2As2", "space_group": "P-3m1", "share_of_atoms": 0.404, "formation_energy_eV_per_atom": -0.815, "structure_is_from": "the Materials Project"}, {"formula": "Sr2ZnAs2", "space_group": "Ibam", "share_of_atoms": 0.368, "formation_energy_eV_per_atom": -1.153, "structure_is_by_analogy": true}, {"formula": "SrNi5As3", "space_group": "Cmcm", "share_of_atoms": 0.199, "formation_energy_eV_per_atom": -0.551, "structure_is_from": "the Materials Project"}, {"formula": "NiZn", "space_group": "P4/mmm", "share_of_atoms": 0.029, "formation_energy_eV_per_atom": -0.254, "structure_is_from": "the Materials Project"}], "energy_above_that_mixture_meV_per_atom": 42}, "structure": {"cell": {"a": 4.156, "c": 23.515}, "sites": [["Sr", "4e", 0, 0, 0.1562], ["Ni", "2c", "1/3", "2/3", 0.25], ["Zn", "4f", "1/3", "2/3", 0.5396], ["As", "2d", "1/3", "2/3", 0.75], ["As", "4f", "1/3", "2/3", 0.0709]], "relaxed_in": "r²SCAN", "before_relaxation": {"source": "a calculated one, made by putting other elements into a structure from the Materials Project or the Crystallography Open Database and relaxing it with the learned potential PET-OMat", "space_group": "P6_3/mmc", "cell": {"a": 4.203, "c": 23.597}, "sites": [["Sr", "4e", 0, 0, 0.1578], ["Ni", "2c", "1/3", "2/3", 0.25], ["Zn", "4f", "1/3", "2/3", 0.5399], ["As", "2d", "1/3", "2/3", 0.75], ["As", "4f", "1/3", "2/3", 0.0717]]}}, "notes_on_the_results": {"notes": ["Through its 6 As, Sr shares a face with 1 Sr, edges with 6 Sr, 3 Ni and 3 Zn, and corners with 6 Sr (Sr–As–Sr 137°), 3 Ni and 6 Zn. Through its 3 As, Ni shares edges with 6 Sr, and corners with 6 Sr and 6 Ni (Ni–As–Ni 120°). Through its 4 As, Zn shares edges with 3 Sr and 3 Zn, and corners with 6 Sr and 6 Zn (Zn–As–Zn 112°).", "The formation energy is relative to fcc Sr (ferromagnetic in r²SCAN, unlike the real metal; the moments lower that metal by about 8 meV per Sr atom), ferromagnetic fcc Ni, hcp Zn and black As (not its usual form).", "The magnetic order is undecided, since the lowest states are too close to rank with confidence. DFT often gives a metal weak moments that the real one lacks, so this one's may not be real."]}, "run_times": {"relaxation_and_ground_state": ["The learned potential PET-OMat, first guess at the structure, which DFT may not use (16 atoms): 10 s on 4 vCPUs (Intel Xeon).", "r²SCAN single point, 4 runs (16 atoms): from 18 s (162 k-points, light settings) to 56 s (162 k-points, spin-polarised, light settings) on 4 vCPUs (Intel Xeon), summing to 2.1 min.", "r²SCAN single point, 9 runs (spin-polarised): from 12 s (16 atoms, 432 k-points) to 4.8 min (64 atoms, 72 k-points, light settings) on 16 vCPUs, summing to 8.3 min.", "r²SCAN relaxation, 2 runs (16 atoms, 162 k-points, spin-polarised, 5 steps): 15 to 46 s each on 16 vCPUs.", "r²SCAN single point with band energies (16 atoms, 432 k-points, bands at 78 k-points, spin-polarised): 26 s on 16 vCPUs (AMD EPYC).", "Together these used 2.7 vCPU-hours."]}}